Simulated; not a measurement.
{"formula": "WP2O7", "space_group": "P2_1", "property": "band gap and magnetic moments under pressure", "method": {"name": "r²SCAN+U (U = 3 eV on W), from cells of slightly less and more volume with the shape and atoms relaxed, at 0 K", "program": "dft", "known_error": "In our tests of r²SCAN on nine mostly stiff crystals without moments, the gap's dE/d ln V was on average 1.0 eV from the measured one and its dE/dP 7 meV per GPa, though a soft crystal's error per GPa can be many times that, and those tests say nothing of a magnet's slopes."}, "notes": ["The slopes leave out spin–orbit coupling, which can change them.", "The remaining notes are on the crystal's structure and ground state.", "The gap in r²SCAN+U may be too narrow, but a U on Mo or W can also open a gap in a crystal that is really a metal.", "The magnetic orders were compared without spin–orbit coupling, which is strong on W, and can change which is lowest.", "r²SCAN+U can choose the wrong magnetic order, or give one to a crystal that really has none."], "caution": "Some of these results are doubtful; see the notes after them.", "values": {"gap_slope_with_pressure_meV_per_GPa": 0.4, "gap_slope_with_log_volume_eV": -0.02, "least_direct_gap_slope_with_log_volume_eV": -0.98, "log_moment_slope_with_log_volume": 0.05, "hydrostatic_bulk_modulus_GPa": 57.7}, "structure": {"cell": {"a": 4.927, "b": 8.355, "c": 7.032, "beta": 106.75}, "sites": [["W", "2a", 0.219, 0, 0.2288], ["P", "2a", 0.2359, 0.7363, 0.6109], ["P", "2a", 0.3852, 0.3106, 0.0026], ["O", "2a", -0.0089, 0.6797, 0.6843], ["O", "2a", 0.1349, 0.838, 0.4294], ["O", "2a", 0.1475, 0.4328, 0.9628], ["O", "2a", 0.2869, 0.1399, 0.004], ["O", "2a", 0.4233, 0.8534, 0.7788], ["O", "2a", 0.4245, 0.5955, 0.5889], ["O", "2a", 0.4342, 0.8273, 0.14]], "relaxed_in": "r²SCAN+U (U = 3 eV on W)", "starting_structure": "a calculated one from the Alexandria database"}, "ground_state": {"method": "r²SCAN+U", "program": "dft", "energy_above_hull_meV_per_atom": 0, "band_gap_eV": 2.1, "band_gap_with_spin_orbit_eV": 2.07, "magnetic_order": "ferromagnetic", "kind_of_order_is_decided_in_this_method": false}, "notes_on_the_results": {"notes": ["With 2% less and more volume (steps of 0.02 in ln V), and the shape and atoms relaxed, in the same magnetic order, the pressure changes by +1.04 and −1.27 GPa, which is a bulk modulus of 57.7 GPa. Each 1% of volume changes a by 0.22%, b by 0.52% and c by −0.01%, and the angles too.", "The r²SCAN+U gap changes by −2 meV when squeezed and by −3 meV when stretched, so dE/d ln V is −0.02 eV and dE/dP is 0.4 meV per GPa. The two sides differ, so that slope is rough.", "The least direct gap changes by +23 meV when squeezed and by −16 meV when stretched, so its dE/d ln V is −0.98 eV and its dE/dP is 17.0 meV per GPa.", "The integral of the spin density's size, which is 0.21 μB per atom, changes by −0.11% when squeezed and by +0.10% when stretched, so d ln m/d ln V is 0.05. The net moment doesn't change.", "A slope of under 1 eV in the volume is within the method's error, so even its sign is unsure.", "The remaining notes are on the crystal's structure and ground state.", "The magnetic order is undecided, since the lowest states are too close to rank with confidence.", "The gap depends on the order: in r²SCAN+U and on the same k-points, another state, with opposed spins and no net moment, has a gap that is 0.08 eV wider."]}, "run_times": {"this_property": ["r²SCAN+U relaxation in a fixed cell, 9 runs (20 atoms, 144 k-points, spin-polarised): from 45 s (2 steps) to 2.1 min (7 steps) on 16 vCPUs (AMD EPYC), summing to 14 min.", "r²SCAN+U single point with band energies, 3 runs (20 atoms, 144 k-points, spin-polarised): from 31 s (bands at 64 k-points) to 50 s (bands at 59 k-points) on 16 vCPUs (AMD EPYC), summing to 2.1 min.", "Together these used 4.3 vCPU-hours."]}}